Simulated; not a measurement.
{"formula": "Pb2AsI", "space_group": "R-3m", "property": "plasma frequency and Fermi velocity", "method": {"name": "r²SCAN+rVV10", "program": "The DFT code and BoltzTraP2 26.3.1", "known_error": "In our tests on 28 metals, its plasma frequencies missed the measured ones by 13% in the median and were mostly too high, most of all in the magnets Fe and FeSn, at 1.7 and 2.6 times the measured."}, "notes": ["BoltzTraP2 interpolated the bands from 438 irreducible k-points. The sums over the Fermi surface are at 300 K, without spin–orbit coupling. The plasma frequency is Drude's, unscreened. All electrons are taken to have one mean free path λ, which isn't calculated. Correlations that make electrons heavier are left out."], "caution": "Some of these results are doubtful; see the notes after them.", "values": {"plasma_frequency_eV": 0.67, "rms_fermi_velocity_1e5_m_per_s": 4.32, "resistivity_times_mean_free_path_1e-16_ohm_m2": 502, "lowest_plasma_frequency_eV": 0.52, "highest_plasma_frequency_eV": 0.74, "resistivity_times_mean_free_path_along_best_axis_1e-16_ohm_m2": 441, "resistivity_times_mean_free_path_along_worst_axis_1e-16_ohm_m2": 694}, "structure": {"cell": {"a": 4.4, "c": 23.322}, "sites": [["Pb", "6c", 0, 0, 0.2672], ["As", "3a", 0, 0, 0], ["I", "3b", 0, 0, 0.5]], "relaxed_in": "r²SCAN+rVV10", "starting_structure": "a calculated one, made by putting other elements into a structure from the Materials Project or the Crystallography Open Database and relaxing it with the learned potential PET-OMat"}, "ground_state": {"method": "r²SCAN+rVV10", "program": "dft", "energy_above_hull_meV_per_atom": 0, "magnetic_order": "none"}, "notes_on_the_results": {"notes": ["The plasma frequency is 0.74 eV in the ab plane and 0.52 along c, with a root mean square of 0.67. On their own k-mesh, these sums have 0.030 states per eV and atom at the Fermi level.", "The resistivity times λ is 441 × 10⁻¹⁶ Ω m² in the ab plane and 694 along c, with a harmonic mean of 502.", "In this method it has few carriers, whose number rests on a slight overlap of the bands, so these figures are only rough.", "The remaining notes are on the crystal's structure and ground state.", "Spin–orbit coupling takes the ground state's density of states at the Fermi level from 0.03 to 0.06 per eV per atom."]}, "run_times": {"this_property": ["r²SCAN+rVV10 single point with band energies, 2 runs (4 atoms, 392 k-points): 15 s (bands at 66 k-points) and 21 s (bands at 169 k-points) on 4 vCPUs (Intel Xeon).", "r²SCAN+rVV10 single point with band energies, 3 runs (4 atoms, 392 k-points): from 4 s (bands at 320 k-points) to 8 s (bands at 438 k-points) on 16 vCPUs, summing to 20 s.", "BoltzTraP2, band interpolation and Boltzmann transport, 3 runs (4 atoms, 2 bands): from 3 s (66 irreducible k-points) to 4 s (438 irreducible k-points) on 4 vCPUs (AMD EPYC), summing to 10 s.", "Together these used 8.4 vCPU-minutes."]}}